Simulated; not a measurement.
{"formula": "Ca2AgGe2", "space_group": "P4/mbm", "property": "orbital make-up of the electronic states", "method": {"name": "r²SCAN, with Löwdin's projections of the states", "program": "our DFT code", "known_error": "In our tests on 61 crystals, our DFT code and VASP agreed within 0.05 eV on a centre and 1 point on a share nine times in ten, but another choice of orbitals often changes a share by 10 to 60% of itself, and typically moves a centre by 0.1 eV, or by 0.3 for an early metal's d and 0.7 for a metal's p."}, "notes": ["Our DFT code projects the states on free atoms' orbitals, made orthogonal by Löwdin's method, and our own script averages over energy, so counts and shares are approximate.", "A shell's centre is the mean energy of the middle 80% of its filled states, over all its element's atoms, and its marks are the means around their 10% and 90% points. Its count includes its share of the bonds, so a formally empty shell has one too.", "Energies are from the Fermi level, and states are counted down to −12 eV, or −17 for Ge 4s and Ge 4p. A shell may have gaps between its marks, so its centre is a mean and needn't be a level. Weight in a distant band can pull a mark far out, and the centre too.", "Densities of states are of both spins, and are converged to about 5%, except beside narrow peaks and in dips. Those at the Fermi level are averaged over about 0.1 eV, so beside a steep edge they take in its tail.", "The rest of the states lies in shells that aren't named, such as most elements' outer s, or in no orbital, as between the atoms. Most metals' empty p shells aren't projected on, so their neighbours' counts and shares take in part of that weight.", "The empty d shell of Ca is projected on for the shares, and not for the counts.", "The d shell of Ca is wide enough to take in part of the neighbours' states, so its weight at the Fermi level can be too high."], "structure": {"cell": {"a": 7.161, "c": 4.48}, "sites": [["Ca", "4g", 0.1702, 0.6702, 0], ["Ag", "2b", 0, 0, 0.5], ["Ge", "4h", 0.3707, 0.8707, 0.5]], "relaxed_in": "r²SCAN", "starting_structure": "a calculated one from the Alexandria database"}, "values": {"filled_shells": {"Ag 4d": {"electrons_per_atom": 9.8, "centre_eV": -4.96, "lower_mark_eV": -5.2, "upper_mark_eV": -4.4}, "Ge 4s": {"electrons_per_atom": 1.7, "centre_eV": -8.2, "lower_mark_eV": -9.8, "upper_mark_eV": -3.8}, "Ge 4p": {"electrons_per_atom": 3.6, "centre_eV": -2.1, "lower_mark_eV": -5.1, "upper_mark_eV": -0.5}}, "states_at_the_fermi_level_per_eV_per_atom": 0.42, "mean_states_per_eV_per_atom_in_ranges_from_the_fermi_level": {"−1.5 to 0 eV": 0.51, "−0.3 to 0 eV": 0.44, "0 to 0.3 eV": 0.49, "0 to 1.5 eV": 0.37}, "shares_at_the_fermi_level_percent": {"Ge 4p": 53, "Ca 3d": 31, "Ag 4d": 5, "Ge 4s": 2, "the rest": 9}, "states_at_the_fermi_level_per_eV_per_atom_of_its_element": {"Ca 3d": 0.33, "Ag 4d": 0.095, "Ge 4s": 0.024, "Ge 4p": 0.56}}, "ground_state": {"method": "r²SCAN", "program": "our DFT code", "energy_above_hull_meV_per_atom": 88, "magnetic_order": "none"}, "notes_on_the_results": {"notes": ["Within 1.5 eV of the Fermi level the density of states, per eV and atom and averaged over about 0.1 eV, is highest (0.92) at −1.35 eV. It stays above half of that from −2.33 to −1.07 eV, which reaches beyond those 1.5 eV. Within 1.5 eV of the Fermi level it is lowest (0.24) at the upper end of that range.", "The remaining notes are on the crystal's structure and ground state.", "Another structure of this formula, one from Alexandria in space group C2/m, lies 78 meV per atom below the crystal."]}, "run_times": {"this_property": ["Our DFT code, r²SCAN single point with density of states, 2 runs (10 atoms, 200 k-points, 1,215-point k-mesh for the density of states): 19 to 24 s each on 16 vCPUs (Intel Xeon).", "Of these, the runs added for the analysis of the shells (methods run: r²SCAN) used 5.1 vCPU-minutes.", "Of these, the runs added for the analysis of the Fermi level (methods run: r²SCAN) used 6.4 vCPU-minutes.", "A calculation may also rest on runs that weren't added for it."]}}